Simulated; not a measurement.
{"formula": "YPSe2S2", "space_group": "P-1", "property": "electric field gradients and quadrupole couplings", "method": {"name": "r²SCAN+rVV10", "program": "dft", "known_error": "In our tests on 74 crystals, 83 quadrupole couplings of various elements lay typically 10% from the measured ones, and within 25% four times in five, though small ones can be far off."}, "notes": ["The gradients are for atoms at rest. Vzz is the tensor's principal value of largest size. A coupling is the size of eQVzz/h, for the isotope's tabulated quadrupole moment Q (Stone, IAEA, INDC(NDS)-0833, 2021). A site's number counts its element's sites in the structure's order.", "The remaining notes are on the crystal's structure and ground state.", "The gap in r²SCAN+rVV10 is typically 20 to 30% too narrow, by our tests."], "caution": "The crystal's structure or ground state is in some doubt; see the notes after the results.", "values": {"sites": {"Y": {"Vzz_1e21_V_per_m2": 2.49, "asymmetry": 0.51}, "P": {"Vzz_1e21_V_per_m2": -1.75, "asymmetry": 0.4}, "Se1": {"Vzz_1e21_V_per_m2": 41.9, "asymmetry": 0.07}, "Se2": {"Vzz_1e21_V_per_m2": 45.8, "asymmetry": 0.09}, "S1": {"Vzz_1e21_V_per_m2": 17.8, "asymmetry": 0.07, "Vzz_axis": "towards a neighbouring P", "isotope": "33S", "quadrupole_coupling_size_MHz": 29.8, "highest_NQR_line_MHz": 14.9}, "S2": {"Vzz_1e21_V_per_m2": 17.5, "asymmetry": 0.12, "Vzz_axis": "towards a neighbouring P", "isotope": "33S", "quadrupole_coupling_size_MHz": 29.3, "highest_NQR_line_MHz": 14.7}}}, "structure": {"cell": {"a": 6.618, "b": 6.681, "c": 7.143, "alpha": 84.85, "beta": 87.4, "gamma": 80.59}, "sites": [["Y", "2i", 0.2093, 0.2022, 0.0671], ["P", "2i", 0.3084, 0.7645, 0.8028], ["Se", "2i", 0.0817, 0.0425, 0.7331], ["Se", "2i", 0.4243, 0.2683, 0.3844], ["S", "2i", 0.1301, 0.54, 0.7879], ["S", "2i", 0.3939, 0.7759, 0.0759]], "relaxed_in": "r²SCAN+rVV10", "starting_structure": "a calculated one from the Open Quantum Materials Database"}, "ground_state": {"method": "r²SCAN+rVV10", "program": "dft", "energy_above_hull_meV_per_atom": 18, "magnetic_order": "none"}, "notes_on_the_results": {"notes": ["By Löwdin's projections, S1's p orbital along the axis of Vzz holds 1.19 electrons, and the two across it 1.70 each on average; S2's p orbital along the axis of Vzz holds 1.20 electrons, and the two across it 1.69 each on average. These counts move charge from anions to cations, so they compare only between sites with like neighbours, and to about 0.03 electron. In our tests such counts followed large changes of a gradient, but not always those of about 10%.", "The remaining notes are on the crystal's structure and ground state.", "Another structure of this formula, one from OQMD in space group P-1 too but with its atoms arranged differently, lies 13 meV per atom below the crystal."]}, "run_times": {"this_property": ["r²SCAN+rVV10 single point with electric field gradients (12 atoms, 140 k-points): 13 s on 16 vCPUs (Intel Xeon).", "r²SCAN+rVV10 single point (12 atoms, 140 k-points): 14 s on 16 vCPUs (AMD EPYC).", "Together these used 7.2 vCPU-minutes."]}}